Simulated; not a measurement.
{"formula": "Cs2CeAu2Se4", "space_group": "C2/m", "property": "orbital make-up of the electronic states", "method": {"name": "r²SCAN+rVV10, with Löwdin's projections of the states", "program": "our DFT code", "known_error": "In our tests on 61 crystals, our DFT code and VASP agreed within 0.05 eV on a centre and 1 point on a share nine times in ten, but another choice of orbitals often changes a share by 10 to 60% of itself, and typically moves a centre by 0.1 eV, or by 0.3 for an early metal's d and 0.7 for a metal's p."}, "notes": ["Our DFT code projects the states on free atoms' orbitals, made orthogonal by Löwdin's method, and our own script averages over energy, so counts and shares are approximate.", "A shell's centre is the mean energy of the middle 80% of its filled states, over all its element's atoms, and its marks are the means around their 10% and 90% points. Its count includes its share of the bonds, so a formally empty shell has one too.", "Energies are from the valence-band top, and states are counted down to −12 eV, or −17 for Cs 5p, Ce 5d and Se 4p. A shell may have gaps between its marks, so its centre is a mean and needn't be a level. Weight in a distant band can pull a mark far out, and the centre too.", "The shares of the highest filled and the lowest empty state are means over any states that are degenerate with them. Those within 0.3 eV can differ, since a flatter band nearby can outweigh that state.", "The rest of the states lies in shells that aren't named, such as most elements' outer s, or in no orbital, as between the atoms. Most metals' empty p shells aren't projected on, so their neighbours' counts and shares take in part of that weight.", "The empty d shell of Cs isn't projected on, so the other atoms' shares take in part of that weight.", "The d shell of Ce is wide enough to take in part of the neighbours' states, so its weight in the filled states can be too high.", "The remaining notes are on the crystal's structure and ground state.", "r²SCAN leaves the 4f electron of trivalent Ce at the Fermi level, which can make an insulator a metal. A partly filled 4f shell has several states in r²SCAN, and a calculation can end in one that is up to 0.1 eV per atom above the lowest.", "The ground state's two gaps alone don't show whether spin–orbit coupling has inverted the bands.", "With spin–orbit coupling a gap in r²SCAN+rVV10 is usually too narrow, unless the bands are inverted, so it needn't be nearer the real one than the gap without."], "caution": "The crystal's structure or ground state is in some doubt; see the notes after the results.", "values": {"filled_shells": {"Cs 5p": {"electrons_per_atom": 6.0, "centre_eV": -8.87, "lower_mark_eV": -9.2, "upper_mark_eV": -8.5}, "Ce 5d": {"electrons_per_atom": 2.2, "centre_eV": null, "lower_mark_eV": null, "upper_mark_eV": -1.3}, "Ce 4f": {"electrons_per_atom": 1.1, "centre_eV": -1.08, "lower_mark_eV": -2.5, "upper_mark_eV": -0.4}, "Au 5d": {"electrons_per_atom": 9.6, "centre_eV": -3.75, "lower_mark_eV": -4.9, "upper_mark_eV": -1.4}, "Se 4p": {"electrons_per_atom": 4.7, "centre_eV": -2.63, "lower_mark_eV": -5.0, "upper_mark_eV": -0.8}}, "shares_within_0.3_eV_of_the_valence_band_top_percent": {"Se 4p": 50, "Au 5d": 26, "Ce 4f": 17, "Ce 5d": 3, "the rest": 3}, "shares_within_0.3_eV_of_the_conduction_band_bottom_percent": {"Ce 4f": 96, "Se 4p": 2, "Au 5d": 1, "Ce 5d": 1, "the rest": 1}, "shares_of_the_highest_filled_state_percent": {"Se 4p": 43, "Ce 4f": 33, "Au 5d": 22, "the rest": 2}, "shares_of_the_lowest_empty_state_percent": {"Ce 4f": 99}}, "structure": {"cell": {"a": 15.678, "b": 4.318, "c": 8.293, "beta": 107.97}, "sites": [["Cs", "4i", 0.1387, 0, 0.5789], ["Ce", "2a", 0, 0, 0], ["Au", "4i", 0.3401, 0, 1.0109], ["Se", "4i", 0.1924, 0, 0.1701], ["Se", "4i", 0.5065, 0, 0.7632]], "relaxed_in": "r²SCAN+rVV10", "starting_structure": "a calculated one from the Alexandria database"}, "ground_state": {"method": "r²SCAN+rVV10", "program": "our DFT code", "energy_above_hull_meV_per_atom": 59, "magnetic_order": "none"}, "notes_on_the_results": {"notes": ["Part of Ce 5d lies far down, among the s bands, which pull its lower mark down to −11.4 eV, and can pull its centre too, which comes out at −3.62 eV, so neither is given as a value.", "The highest energy at which Cs 5p holds most of the states is −8.55 eV, and the next band begins 2.95 eV above that.", "These states are calculated without spin–orbit coupling, which would split Au 5d, Ce 4f, Cs 5p and Se 4p, and could mix or swap the make-up of the band edges.", "The remaining notes are on the crystal's structure and ground state.", "The crystal's relaxation moved far from the starting structure.", "In r²SCAN+rVV10, a gap as narrow as this crystal's is often half the real one, or less.", "Its Ce comes out tetravalent, with no moment, which is doubtful in a compound without N, O, F or Cl: in our tests Ce was trivalent in all 30 such compounds that had a gap and a measured structure, though most of their formulas ask for that. So the real crystal, if it exists, may have moments on Ce, and then a narrower gap or none, whatever the method's usual error."]}, "run_times": {"this_property": ["Our DFT code, r²SCAN+rVV10 single point with density of states (9 atoms, 196 k-points, 1,372-point k-mesh for the density of states): 99 s on 16 vCPUs (Intel Xeon)."]}}